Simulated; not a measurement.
{"material": "amorphous SiO₂/largely crystalline HfO₂ with an oxide layer of Zr, at 3.6×10¹⁴ cations/cm²", "family": "thinner and thicker dipole layers between amorphous silica and largely crystalline hafnia", "design": {"dopant": "Zr", "codopant": null, "share": 50, "cations": 4}, "added_cations_1e14_per_cm2": {"Zr": 3.63}, "method": "Learned potentials made this structure. NEP89 quenched the two films, and PET-MAD relaxed them, and then, with every mass set to 25 u, melted the middle of the stack at 5000 K, held it at 3200 K for 4.5 ps, cooled it to 1400 K in 9 ps and then to 100 K, and relaxed it. r²SCAN at 500 eV (PAW, Γ point, dipole correction) then relaxed it for up to 12 steps, towards 0.12 eV/Å. Atoms tagged 0 stayed where the potentials put them, and those tagged 2 moved as one body. The undoped stacks' and crystalline oxides' values were calculated beforehand in the DFT code, with the same PAW files. A threshold shift is the vacuum step of a blank, which is the same stack with a layer of HfO₂, less this stack's. The blank's layer has as many cations as this one. What HSE06 adds to the blank is taken from a blank with eight. No cell was tested for whether bonds still join the silica to the hafnia.", "check_against_measurements": "At this dose the method failed its check. With La, Al and Y, mean shifts from the blank were 0.165 V off, where predicting no shift gives 0.166, though the three came out in the measured order. From the stack with no layer, which wasn't the check's zero, they were 0.05 V off. The measured values were interpolated or scaled from other doses, and the other elements and quantities are unchecked at this one. No measured shift was compared for Zr.", "limits": "There is no silicon channel, gate metal or fixed charge, and the layer was put at the interface by hand. The potentials have no explicit long-range electrostatics. PET-MAD's energies favour large dipoles more than r²SCAN's do, so it probably exaggerates differences between layers. The slab's free faces can set its gap. The melt's height is fixed by an assumed volume for each oxide, which the added thickness mostly repeats.", "note": "This is one small glass. Its step scatters from glass to glass by 0.6 to 1.2 V, depending on the layer, so only the mean of many is a prediction. A state's shares are as the DFT code divides it among the atoms, and another division would give other shares.", "zero_of_the_shifts": "The blank only adds HfO₂ to HfO₂, which should shift nothing, yet its vacuum step lies 0.21 ± 0.05 V from that of the stack with no layer, for an unknown cause. So the zero of these shifts is unsure by about that much, and those from the blank were mostly more negative than the measured ones. This layer's mean shift is negative from the blank and positive from the stack with no layer, so the calculation doesn't show which way it moves a threshold.", "threshold_shift_of_all_cells_V": {"mean": -0.005, "standard_error": 0.066, "cells": 126, "mean_from_the_stack_with_no_layer": 0.207}, "r2SCAN": {"vacuum_step_hafnia_less_silica_eV": -1.032, "slab_gap_eV": 3.917, "highest_filled_state_shares": {"O": 0.95, "Si": 0.0, "Hf": 0.05, "Zr": 0.0}, "lowest_empty_state_shares": {"O": 0.33, "Si": 0.01, "Hf": 0.06, "Zr": 0.6}, "threshold_shift_V": -0.923, "largest_force_left_eV_per_angstrom": 0.109, "dopants": {"Zr": {"effective_coordination_number": 4.82, "oxygen_bond_angstrom": 2.062, "share_of_its_oxygens_on_Si": 0.2, "share_of_its_oxygens_on_Hf": 0.9}}, "Si_O_Si_bridges": 44, "oxygens_on_one_Si": 9, "O_O_bonds": 0}, "structure_from_the_learned_potentials": {"cell_angstrom": [10.5, 10.5, 28.0], "elements": "O O O O O Si O Si O O O O Si O Si O Si O Si O O O O Si O Si Si Si O Si O O O Si O Si Si O Si Si O O Si O O Si O Si O O O O O O O Si Si O O O O Si O O O O O O Si O O Si O O O O Hf O Hf Hf Hf Hf O O O O O O O Hf O O O O O O Hf O Hf Hf O O O O O O Hf O O O O Hf O Hf O O O Hf O Hf O O O O Hf O O O O O Hf Hf Hf O O Hf Hf O O Hf O Hf Hf Hf Zr Zr O O O O O O O Zr O Zr", "tags": "111010001010100110011111111010010001111111010010001100111010000001000010112111222221212221211121221211112122112121212222221122122212111112112112111111111111", "positions_angstrom": [[3.913, 1.995, 10.257], [2.394, 7.671, 9.957], [4.288, 3.887, 14.592], [7.817, 4.798, 8.09], [10.105, 3.868, 12.156], [1.522, 1.25, 6.339], [5.402, 3.393, 7.833], [4.64, 0.647, 6.47], [10.321, 8.304, 14.052], [2.52, 8.545, 5.519], [4.052, 4.867, 9.812], [1.077, 5.396, 6.82], [4.396, 0.585, 9.57], [9.558, 6.74, 8.051], [8.636, 4.002, 6.934], [9.64, 0.956, 9.622], [2.022, 7.085, 11.401], [3.071, 0.876, 6.225], [10.462, 2.067, 8.693], [4.42, 2.741, 18.292], [0.656, 6.31, 11.52], [7.503, 6.881, 9.603], [3.899, 1.479, 12.897], [9.735, 5.532, 11.908], [8.356, 0.976, 12.002], [0.658, 9.191, 13.026], [5.758, 9.563, 11.927], [1.106, 8.886, 6.236], [8.35, 6.439, 12.074], [4.436, 5.568, 5.838], [0.708, 10.421, 5.776], [0.696, 3.035, 9.792], [4.964, 9.688, 5.837], [10.241, 6.297, 6.632], [1.336, 2.779, 5.734], [9.813, 8.265, 15.592], [4.528, 5.278, 11.281], [10.277, 9.598, 11.699], [3.702, 2.594, 11.771], [9.731, 0.586, 11.235], [5.825, 6.175, 11.486], [9.377, 5.157, 10.248], [2.011, 4.146, 6.366], [0.425, 1.492, 11.863], [1.316, 8.785, 7.863], [4.153, 4.334, 8.318], [2.242, 3.336, 11.941], [5.995, 3.208, 6.309], [0.04, 7.7, 5.854], [4.352, 5.691, 7.459], [1.968, 8.262, 12.575], [1.256, 10.427, 13.875], [7.597, 3.036, 6.203], [9.241, 5.176, 5.964], [3.06, 10.157, 9.495], [0.737, 2.999, 11.397], [7.186, 7.043, 11.171], [9.753, 3.099, 7.675], [7.01, 8.595, 11.587], [5.626, 4.54, 5.444], [3.855, 8.33, 7.758], [4.02, 8.399, 6.128], [4.667, 7.1, 5.392], [5.421, 1.825, 5.705], [1.115, 1.322, 7.884], [5.476, 10.456, 10.594], [2.792, 3.655, 7.719], [5.012, 0.698, 8.055], [2.661, 8.774, 8.78], [3.067, 4.83, 5.324], [4.758, 3.836, 11.987], [8.626, 5.834, 9.02], [0.727, 1.407, 17.224], [7.208, 7.476, 17.838], [2.222, 2.045, 22.675], [9.668, 8.432, 18.659], [3.86, 7.6, 13.891], [5.44, 4.925, 16.89], [7.472, 8.442, 22.248], [2.22, 5.856, 21.152], [0.471, 8.444, 22.25], [0.472, 3.192, 22.25], [7.472, 6.969, 20.86], [9.096, 0.364, 18.988], [0.471, 9.694, 20.665], [2.612, 1.746, 15.391], [0.472, 1.721, 20.86], [5.723, 7.298, 22.674], [0.472, 4.444, 20.667], [6.343, 8.21, 16.218], [9.219, 9.736, 22.621], [8.209, 8.171, 15.471], [9.822, 5.607, 13.669], [3.305, 6.175, 11.968], [9.22, 2.045, 22.674], [0.033, 7.065, 16.46], [3.972, 8.442, 22.251], [7.47, 1.72, 20.86], [2.72, 1.93, 17.451], [5.721, 5.856, 21.152], [9.058, 1.748, 14.736], [2.594, 4.004, 17.028], [2.263, 5.848, 18.954], [4.08, 0.452, 17.008], [2.221, 7.296, 22.676], [4.699, 8.146, 17.501], [5.72, 0.607, 21.149], [9.221, 7.296, 22.675], [5.721, 5.621, 19.127], [1.821, 8.581, 18.334], [3.969, 4.442, 20.669], [6.032, 1.493, 17.556], [7.471, 9.693, 20.664], [4.014, 4.763, 18.482], [3.969, 9.692, 20.666], [2.272, 0.57, 18.99], [2.219, 9.737, 22.624], [2.221, 0.607, 21.15], [0.472, 6.97, 20.861], [9.221, 0.608, 21.149], [5.721, 2.046, 22.674], [5.721, 4.488, 22.626], [6.95, 10.057, 16.975], [9.27, 5.706, 18.882], [7.471, 3.192, 22.25], [3.972, 1.72, 20.861], [5.586, 6.789, 14.68], [3.971, 6.969, 20.864], [7.469, 4.443, 20.667], [2.218, 4.487, 22.627], [7.426, 4.99, 18.161], [9.222, 5.857, 21.151], [7.793, 9.254, 18.683], [0.586, 3.358, 15.0], [4.286, 9.193, 14.973], [4.296, 0.686, 14.685], [0.389, 10.128, 18.373], [9.221, 4.486, 22.623], [10.324, 9.735, 16.278], [9.215, 4.113, 14.633], [5.722, 9.738, 22.623], [0.444, 6.845, 18.378], [2.441, 4.308, 15.079], [3.971, 3.192, 22.251], [3.757, 9.427, 18.521], [7.411, 1.563, 13.657], [7.34, 3.593, 13.778], [7.205, 3.004, 18.008], [6.059, 0.023, 13.252], [7.983, 4.864, 16.071], [2.656, 6.218, 14.754], [5.739, 0.175, 19.072], [5.95, 1.618, 15.39], [0.477, 1.18, 15.234], [4.536, 8.606, 12.301], [5.98, 4.783, 15.032]]}, "structure_after_r2SCAN": {"cell_angstrom": [10.5, 10.5, 28.0], "elements": "O O O O O Si O Si O O O O Si O Si O Si O Si O O O O Si O Si Si Si O Si O O O Si O Si Si O Si Si O O Si O O Si O Si O O O O O O O Si Si O O O O Si O O O O O O Si O O Si O O O O Hf O Hf Hf Hf Hf O O O O O O O Hf O O O O O O Hf O Hf Hf O O O O O O Hf O O O O Hf O Hf O O O Hf O Hf O O O O Hf O O O O O Hf Hf Hf O O Hf Hf O O Hf O Hf Hf Hf Zr Zr O O O O O O O Zr O Zr", "tags": "111010001010100110011111111010010001111111010010001100111010000001000010112111222221212221211121221211112122112121212222221122122212111112112112111111111111", "positions_angstrom": [[3.861, 2.026, 10.172], [2.438, 7.624, 9.904], [4.323, 3.952, 14.412], [7.817, 4.798, 8.09], [10.084, 3.864, 12.131], [1.522, 1.25, 6.339], [5.402, 3.393, 7.833], [4.64, 0.647, 6.47], [10.356, 8.306, 13.885], [2.52, 8.545, 5.519], [4.068, 4.9, 9.793], [1.077, 5.396, 6.82], [4.375, 0.6, 9.55], [9.558, 6.74, 8.051], [8.636, 4.002, 6.934], [9.643, 0.961, 9.598], [2.085, 7.027, 11.339], [3.071, 0.876, 6.225], [10.462, 2.067, 8.693], [4.476, 2.771, 18.08], [0.742, 6.216, 11.434], [7.501, 6.881, 9.576], [3.922, 1.439, 12.772], [9.775, 5.557, 11.868], [8.353, 0.885, 11.933], [0.748, 9.181, 12.91], [5.764, 9.577, 11.862], [1.106, 8.886, 6.236], [8.444, 6.543, 12.021], [4.436, 5.568, 5.838], [0.708, 10.421, 5.776], [0.704, 3.028, 9.795], [4.964, 9.688, 5.837], [10.241, 6.297, 6.632], [1.336, 2.779, 5.734], [9.852, 8.266, 15.422], [4.602, 5.26, 11.25], [10.382, 9.594, 11.577], [3.704, 2.591, 11.702], [9.748, 0.561, 11.192], [5.912, 6.132, 11.493], [9.366, 5.144, 10.239], [2.011, 4.146, 6.366], [0.398, 1.499, 11.878], [1.316, 8.785, 7.863], [4.153, 4.334, 8.318], [2.244, 3.336, 11.945], [5.995, 3.208, 6.309], [0.04, 7.7, 5.854], [4.352, 5.691, 7.459], [2.022, 8.214, 12.48], [1.392, 10.387, 13.765], [7.597, 3.036, 6.203], [9.241, 5.176, 5.964], [3.05, 10.154, 9.503], [0.733, 2.997, 11.398], [7.225, 7.07, 11.146], [9.753, 3.099, 7.675], [7.02, 8.625, 11.507], [5.626, 4.54, 5.444], [3.855, 8.33, 7.758], [4.02, 8.399, 6.128], [4.667, 7.1, 5.392], [5.421, 1.825, 5.705], [1.115, 1.322, 7.884], [5.481, 10.515, 10.566], [2.792, 3.655, 7.719], [5.012, 0.698, 8.055], [2.661, 8.774, 8.78], [3.067, 4.83, 5.324], [4.804, 3.792, 11.892], [8.626, 5.834, 9.02], [0.778, 1.411, 17.015], [7.271, 7.49, 17.642], [2.282, 2.062, 22.462], [9.724, 8.448, 18.462], [3.887, 7.593, 13.808], [5.479, 4.952, 16.696], [7.531, 8.459, 22.035], [2.28, 5.873, 20.94], [0.531, 8.46, 22.038], [0.531, 3.209, 22.038], [7.532, 6.986, 20.647], [9.15, 0.382, 18.773], [0.53, 9.711, 20.453], [2.657, 1.802, 15.209], [0.532, 1.738, 20.648], [5.782, 7.314, 22.462], [0.532, 4.461, 20.455], [6.393, 8.226, 16.036], [9.279, 9.753, 22.409], [8.253, 8.168, 15.284], [9.894, 5.641, 13.601], [3.376, 6.15, 11.928], [9.28, 2.062, 22.461], [0.078, 7.07, 16.279], [4.032, 8.459, 22.039], [7.53, 1.736, 20.647], [2.756, 1.968, 17.261], [5.78, 5.873, 20.94], [9.089, 1.742, 14.608], [2.628, 4.028, 16.834], [2.331, 5.877, 18.751], [4.113, 0.484, 16.809], [2.281, 7.312, 22.464], [4.776, 8.156, 17.36], [5.78, 0.624, 20.937], [9.281, 7.312, 22.463], [5.782, 5.636, 18.922], [1.88, 8.611, 18.122], [4.029, 4.459, 20.456], [6.08, 1.533, 17.369], [7.53, 9.71, 20.452], [4.074, 4.795, 18.278], [4.029, 9.709, 20.454], [2.322, 0.604, 18.792], [2.278, 9.754, 22.412], [2.28, 0.624, 20.938], [0.531, 6.987, 20.648], [9.281, 0.624, 20.936], [5.781, 2.063, 22.462], [5.78, 4.505, 22.414], [6.993, 10.07, 16.765], [9.332, 5.72, 18.686], [7.531, 3.208, 22.038], [4.031, 1.737, 20.649], [5.633, 6.802, 14.524], [4.03, 6.986, 20.651], [7.529, 4.46, 20.454], [2.278, 4.504, 22.415], [7.497, 5.02, 17.978], [9.281, 5.873, 20.939], [7.851, 9.28, 18.476], [0.617, 3.35, 14.851], [4.318, 9.18, 14.875], [4.316, 0.666, 14.572], [0.443, 10.146, 18.17], [9.28, 4.502, 22.411], [10.356, 9.738, 16.091], [9.259, 4.11, 14.492], [5.781, 9.754, 22.411], [0.504, 6.868, 18.189], [2.463, 4.322, 14.891], [4.031, 3.208, 22.039], [3.805, 9.45, 18.319], [7.425, 1.574, 13.566], [7.397, 3.602, 13.614], [7.262, 3.024, 17.797], [6.073, -0.001, 13.204], [8.034, 4.878, 15.909], [2.657, 6.239, 14.65], [5.802, 0.203, 18.864], [5.961, 1.673, 15.232], [0.523, 1.187, 15.047], [4.547, 8.604, 12.202], [6.034, 4.797, 14.857]]}, "run_times": ["melt and quench of 2 cells with the learned potential PET-MAD, 64 runs (156 atoms): 1,876 to 5,556 s each on 4 vCPUs (AMD EPYC, Intel Xeon).", "r²SCAN relaxation, 128 runs (156 atoms): 100 to 693 s each on 16 vCPUs (AMD EPYC, Intel Xeon).", "HSE06 single point, 4 runs (156 atoms): 367 to 879 s each on 16 vCPUs (AMD EPYC, Intel Xeon)."]}